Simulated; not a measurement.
{"formula": "Hg2NpO4", "space_group": "P-1", "property": "Mössbauer parameters", "of": {"nucleus": "237Np"}, "method": {"name": "r²SCAN+rVV10", "program": "dft", "known_error": "In our tests its isomer shifts missed 6 measured ones by 6 mm/s on average, of a range of 92."}, "notes": ["The parameters are for atoms at rest. They are calculated with harder PAW data than usual. Velocities are for the γ ray of 59.54 keV. The coupling is eQVzz, for the ground level's tabulated quadrupole moment Q of +3886 mb (Stone, IAEA, INDC(NDS)-0833, 2021).", "The isomer shift is against NpAl₂, from the density at the nucleus by a straight line that is fitted to the measured shifts of 6 sites. So few sites, of which only one is in a metal, make the known error itself unsure. The one of Np(VI) was missed by 16 mm/s when it was left out of the fit. We haven't compared this nucleus's calculated couplings with measured ones.", "Spin–orbit coupling is left out, which can move the gradients at and beside Hg and Np. In our tests it moved some heavy elements' by next to nothing, and Bi's in Bi₂Se₃ by over half.", "The gradients are those of the magnetic state, whose order, uneven filling of the orbitals or slight distortion can give a site a gradient or an asymmetry that the structure's symmetry forbids.", "The remaining notes are on the crystal's structure and ground state.", "A partly filled 5f shell has several states in r²SCAN, and a calculation can end in one that is up to 0.1 eV per atom above the lowest, with another gap and another ranking of the magnetic orders.", "The ground state's moments on neptunium are the spins alone, without the orbital moments that spin–orbit coupling brings. The real moments on neptunium, and their order, may be quite different, or they may vanish.", "r²SCAN puts the filled 5f levels of neptunium too high and the empty ones too low, so the real gap may be much wider than r²SCAN's, as it was by 1.5 to 2 eV in our tests of three dioxides.", "With spin–orbit coupling a gap in r²SCAN+rVV10 is usually too narrow, so it needn't be nearer the real one than the gap without.", "r²SCAN+rVV10 can choose the wrong magnetic order, or give one to a crystal that really has none."], "structure": {"cell": {"a": 3.419, "b": 5.402, "c": 6.819, "alpha": 97.54, "beta": 104.53, "gamma": 104.48}, "sites": [["Hg", "2i", 0.3069, 0.3414, 0.5924], ["Np", "1a", 0, 0, 0], ["O", "2i", 0.107, 0.9065, 0.2782], ["O", "2i", 0.413, 0.7605, 0.9157]], "relaxed_in": "r²SCAN+rVV10", "starting_structure": "a calculated one from the Alexandria database"}, "values": {"sites": {"Np": {"isomer_shift_mm_per_s": -53, "quadrupole_coupling_mm_per_s": null}}}, "ground_state": {"method": "r²SCAN+rVV10", "program": "dft", "energy_above_hull_meV_per_atom": 14, "magnetic_order": "antiferromagnetic"}, "notes_on_the_results": {"notes": ["At Np the calculation gives a quadrupole coupling eQVzz of +122.71 mm/s, from Vzz = +62.7 at 51° to its shortest bond (to O) and η = 0.75, with Vzz in 10²¹ V/m².", "No quadrupole coupling is given as a value, since the f shell may be partly filled, and this calculation can't be relied on for which of its orbitals are filled.", "No hyperfine field is given, since at Np it usually comes mostly from the 5f electrons' orbital moment, which needs spin–orbit coupling."]}, "run_times": {"this_property": ["r²SCAN+rVV10 single point with electric field gradients (14 atoms, 189 k-points, spin-polarised, 800 eV cutoff): 80 s on 16 vCPUs (AMD EPYC)."]}}